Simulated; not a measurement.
{"formula": "KTi2Cl6", "space_group": "C2/m", "property": "refractive index and optical absorption", "method": {"name": "r²SCAN+U+rVV10 by independent particles, moved to HSE06's gap, without excitons, local fields, phonons or spin–orbit coupling", "program": "dft", "known_error": "We have no test on magnets, and in our tests on 54 other crystals with direct gaps over 1.2 eV, it missed the refractive index measured below the gap by 3% on average."}, "notes": ["In a magnet one shift for all transitions is crude, and those within an ion's own shell, which colour many such crystals, are missing.", "HSE06 can hold up moments and open a false gap in a compound that is really a metal, as many with one d electron or a mixed valence are.", "The onsets share the error of HSE06's gap. In our tests on 44 magnetic insulators of 3d metals, HSE06 missed the measured gap, mostly an edge of absorption, by 0.7 eV on average, and was usually too wide.", "Coordinates of k are in the reciprocal axes of the conventional cell.", "The remaining notes are on the crystal's structure and ground state.", "In our tests on five chlorides and bromides, the gap in r²SCAN with a U was up to 1.5 eV too narrow.", "r²SCAN+U+rVV10 can choose the wrong magnetic order, or give one to a crystal that really has none.", "A U can give moments to a compound with one d electron that really has none, as it does the metal SrVO₃, and VO₂, whose ions really pair.", "With a U, an order of the d orbitals can distort a crystal far more than it really does."], "caution": "Some of these results are doubtful; see the notes after them.", "values": {"refractive_index_at_long_wavelengths": 2.07, "electronic_permittivity": 4.48, "refractive_index_at_589_nm": 1.58, "refractive_index_at_589_nm_by_polarisation": {"along b": 1.16, "at 21° from c": 1.78, "at 20° from a": 1.8}, "birefringence_at_long_wavelengths": 0.92, "birefringence_at_589_nm": 0.636, "abbe_number": null, "onset_of_direct_absorption_at_1_per_μm_eV": 0.98, "onset_above_band_gap_eV": 0.0, "onset_of_direct_absorption_at_10_per_μm_eV": 1.08, "direct_absorption_at_589_nm_per_μm": 0.039, "efficiency_of_an_ideal_solar_cell_0.5_μm_thick_by_direct_absorption_percent": 20.2}, "structure": {"cell": {"a": 6.406, "b": 10.778, "c": 7.021, "beta": 90.55}, "sites": [["K", "2a", 0, 0, 0], ["Ti", "4h", 0, 0.341, 0.5], ["Cl", "4i", 0.369, 0, 0.7194], ["Cl", "8j", 0.1727, 0.176, 0.305]], "relaxed_in": "r²SCAN+U+rVV10 (U = 1.4 eV on Ti)", "starting_structure": "a calculated one from the Alexandria database"}, "ground_state": {"method": "r²SCAN+U+rVV10", "program": "dft", "energy_above_hull_meV_per_atom": 7, "magnetic_order": "ferromagnetic", "kind_of_order_is_decided_in_this_method": false}, "notes_on_the_results": {"notes": ["Every transition is moved up by 0.41 eV, which makes the least direct gap 0.98 eV, as in HSE06. That is also its band gap.", "The transition across r²SCAN+U+rVV10's least direct gap, at the zone-boundary point k = (0, 0, 0.5), is weak: its Kane energy 2|p|²/m is 0.20 eV, as a mean over polarisations. No transition at that point up to 3.0 eV higher has a mean Kane energy of 1 eV. But absorption is strong just above that gap, so the transition across the least direct gap doesn't describe the edge.", "Some polarisation reaches 1 per μm at 0.98 eV, but from 2.82 to 3.38 eV none does, and only at 4.01 eV do they all. The first polarisation lies along b and the last along b, 0° apart. In between, the strongest absorption falls back to 0.00 per μm, at 2.96 eV.", "Up to 8 eV, the mean ε₂, smoothed by 0.1 eV, has peaks of 7.2 at 1.1 eV, 0.31 at 4.1 eV and 3.9 at 7.2 eV.", "Light of 589 nm lies above the direct gap, so the index there is the real part of a complex one, which we haven't tested and which can change fast with the wavelength. The mean index rises by 0.2845 from 656 to 486 nm, for an Abbe number of 2.1, which doesn't count, since the crystal absorbs at or near those wavelengths.", "The mean indices, the absorption, its onsets and the efficiency are from n and k averaged over the three principal polarisations, whose permittivities are the eigenvalues of the complex tensor. The electronic permittivity is the mean of those eigenvalues in the static limit, and so needn't be the mean index squared. At 589 nm the three polarisations have indices of 1.16, 1.78 and 1.80, and coefficients 4πk/λ of 0.01, 0.08 and 0.03 per μm. The onsets that are given for single polarisations are for linear ones, which needn't be these. Where the polarisations differ much, a real film or powder can be far from their mean, depending on its grains' size and orientation.", "Sunlight (AM1.5G) offers 49.3 mA/cm² above the band gap of 0.98 eV, of which a film 500 nm thick on a mirror, with no reflection at its front, absorbs 32.3. With only the radiative loss of a perfect absorber with that gap, a film's efficiency would be 20.2%.", "At photon energies where a polarisation has a negative ε₁ and an ε₂ under 0.05, it reflects light and hardly absorbs it, so its k counts as zero in the absorption, the onsets and the efficiency. That holds for a uniform film, and for these smeared lines, which have no far tails. Lines with tails could absorb much of that light, and so could a film of very fine grains, unless all three ε₁ are negative. Counting that k would raise the efficiency from 20.2 to 22.3%.", "The remaining notes are on the crystal's structure and ground state.", "The crystal's relaxation began in space group P-31m with 9 atoms in the primitive cell, and didn't keep that symmetry.", "The magnetic order is undecided, since the lowest states are too close to rank with confidence."]}, "run_times": {"this_property": ["HSE06 single point with band energies, 2 runs (9 atoms, 32 k-points, bands at 4 k-points, spin-polarised): 13 to 63 s each on 16 vCPUs.", "PBEsol+U single point, 2 runs (9 atoms, 12 k-points, spin-polarised): 4 s each on 4 vCPUs (AMD EPYC).", "PBEsol+U search for the lowest filling of the orbitals (9 atoms, 12 k-points, spin-polarised, light settings): 41 s on 4 vCPUs (AMD EPYC).", "r²SCAN+U+rVV10 single point with independent-particle optics (9 atoms, 192 k-points, 96-point k-mesh for the optics, 93 bands, k·p interpolation between the k-points, spin-polarised): 29 s on 16 vCPUs (AMD EPYC).", "r²SCAN+U+rVV10 single point with independent-particle optics (9 atoms, 192 k-points, 1 k-point for the optics, 25 empty bands, spin-polarised): 25 s on 16 vCPUs (AMD EPYC).", "Together these used 38 vCPU-minutes."]}}